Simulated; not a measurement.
{"fragment": "Si2H6", "formula": "Si2H6", "covered_by": "CH2CHCH2*, 3 in the cell, or 2.9 a nm²", "face": "δ-Ni₂Si(100)", "about": "Part of a network of reactions for the thermal atomic layer deposition of Ni2Si on itself. The slab was cut from the crystal at rev-vdW-DF2's lattice (a = 5.016, b = 3.715, c = 7.040 Å), and is 6.9 Å thick, with its lowest 44% of atoms held and Ni outermost. In rev-vdW-DF2 it had the lowest surface energy, by only 1 to 3%, of 57 endings of 9 low-index faces that aren't polar, each in its smallest cell, at chemical potentials midway between those of the film's equilibria with its two neighbouring solids. In rev-vdW-DF2's tests of this slab with Cl, CO and an adatom, a finer k-mesh than the energies' moved an energy of adsorption by up to 0.007 eV (0.5%), a wider cell (where the site was the same) by 0.009 eV (0.7%), and more held layers by 0.07 eV (5.0%), where the percentages are of those energies' mean size. The film is taken to be this form of the crystal, though it may grow in another, or be amorphous.", "method": "Plane-wave PAW DFT in our DFT code. rev-vdW-DF2 made the structures and vibrations, from starts that learned potentials proposed, and r²SCAN+rVV10, optB88-vdW and RPBE are single points on those structures. optB88-vdW is close kin to rev-vdW-DF2, so their agreement shows little. RPBE has no dispersion, so it binds large fragments too weakly, to the slab and to each other. A star marks what is adsorbed. Energies are electronic, with no zero-point energy unless they say so. PET-MAD ran with D3 dispersion. The slab is Ni48Si24, with its lowest 32 atoms held, in a cell of 1.05 nm² by 27.5 Å, with a dipole correction. Its k-mesh is 2×2 shifted for structures and 3×3 for energies, which are extrapolated from a Gaussian smearing of 0.2 eV. Each energy had a search for lower electronic states. rev-vdW-DF2's also tested for a magnet, and the other methods have spin only where it found one. In a bond or a structure the slab's atoms are marked (s) and the layer's (l), and z is from the slab's highest atom under the layer alone. Atoms count as bonded within 1.22 times the sum of their covalent radii plus 0.1 Å, and hollows of different stacking aren't told apart. Wavenumbers are with the slab held still, so by the reduced mass the stretch of a bond to one of its atoms is too low, by up to about half where that atom is much the lighter. The layer is held still too, so the stretch of a heavy atom's bond to one of its light atoms can be several times too low. The layer's copies are spectators, and whatever the equation names is added to them. Every structure has that same count, which stay whole on the slab but are arranged anew, and its energy is taken against the layer alone, as its own search arranged it, which needn't be the lowest way. What is added can squeeze the spectators into the rest of a small cell, which can cost more than on a wide face at this coverage. Only a metal atom that is added, bare or in a complex, may bond to spectators, and not if one of its ligands is their like. Any other bond to one counts as another species, and so as another step. Whether such a layer would form, or last at a process's temperature, isn't tested here.", "the_layer_alone_in_rev-vdW-DF2": {"copies_by_their_bonds": {"C to 1 Ni (×3)": 3}}, "known_errors": ["Against 9 binding energies of H, O and small molecules on Ru, Rh and Ir, derived from measurements, the mean absolute error was 0.33 eV (29% of the mean size) in rev-vdW-DF2, 0.49 (43%) in r²SCAN+rVV10, 0.33 (29%) in optB88-vdW and 0.29 (25%) in RPBE. In rev-vdW-DF2, all of them were too strong. RPBE's error is mostly that of NH₃ and two alkanes, which it binds too weakly or not at all. In rev-vdW-DF2, 7 differences between them of over 0.2 eV (0.61 on average) were 25% off, and 100% had the right sign. So rev-vdW-DF2 missed our pass mark (0.2 eV and 25%, with differences under 50% off and 85% right in sign). Trends between faces are barely tested. No measured case had a halogen, a precursor or a large ligand, or was on Mo or a compound.", "That check is of clean faces. Among spectators only two values were checked, water's binding among O on Ru and CO's barrier to burning among O on Rh (with 0.44 of a layer, against the measured 0.5), and the mean absolute error was 0.18 eV (20% of the mean size) in rev-vdW-DF2, 0.33 (37%) in r²SCAN+rVV10, 0.18 (21%) in optB88-vdW and 0.27 (30%) in RPBE. These are too few for a pass.", "A lower arrangement may exist. A fragment that is no step's reactant has seldom had such a start.", "Of 161 random states and tops on covered faces, a search twice as long from another seed found one lower by over 0.1 eV for 29 (18%), by 1.12 eV at most, and only a higher one for 25. It found one for 1 of the 2 that had none.", "In 14 random cases with no spin in the narrower cells, VASP's r²SCAN+rVV10 gave the saddles' heights over their two ends within 0.008 eV of this program's on average (1.0% of their mean size), and 0.04 eV at worst."], "search": "The learned potential PET-MAD relaxed 56 starts, and then 32 changes to the lowest. The starts brought the free molecule down onto the layer or into a hole in it, or took its poses from the clean face, so a lower form may lie behind a barrier. Some were set aside, as it broke up (6 starts). Another learned potential relaxed the lowest again. DFT relaxed 6 of the proposed structures.", "reaction": "Si2H6(g) → Si2H6*", "its_energy_eV": {"covered": {"rev-vdW-DF2": -1.8, "r²SCAN+rVV10": -2.24, "optB88-vdW": -1.56, "RPBE": -0.55, "range": "1.69 eV, 110% of their mean size (0.68 eV without RPBE)", "signs": "agree"}, "clean": {"rev-vdW-DF2": -3.0, "r²SCAN+rVV10": -3.45, "optB88-vdW": -2.71, "RPBE": -2.06}}, "rise_from_the_clean_face_eV": {"rev-vdW-DF2": 1.2, "r²SCAN+rVV10": 1.21, "optB88-vdW": 1.15, "RPBE": 1.51, "range": "0.36 eV, 28% of their mean size (0.06 eV without RPBE)", "signs": "agree"}, "entrance": "PET-MAD pressed the molecule through the layer onto the slab and lifted it off in several ways, and DFT relaxed only the highest point of the lowest one or two, with the height of its centre held and springs that keep its bonds from stretching far, which can raise it. A point whose layer then moved by over 0.8 Å is passed over, so the easiest way in may be lower. It lay 5.0 Å from the slab, and at -0.19 eV against the free molecule in rev-vdW-DF2. So no clear barrier over the gas was seen, but the potential may hide one further in. The layer moved by up to 0.3 Å in that relaxation, so a point further in may lie higher.", "in_rev-vdW-DF2": {"bonded": "Si to 2 Ni (×2); H to 1 Ni (×4)", "bonded_on_the_clean_face": "Si to 2 Ni (×2); H to 1 Ni (×4)", "bonds_to_the_slab_Å": {"Si1–Ni(s)": [2.28, 2.33], "H3–Ni(s)": [1.56], "H4–Ni(s)": [1.57], "Si5–Ni(s)": [2.25, 2.37], "H7–Ni(s)": [1.57], "H8–Ni(s)": [1.55]}, "own_bonds_Å": {"Si1–H2": 1.5, "Si1–H3": 1.77, "Si1–H4": 1.77, "Si1–Si5": 2.35, "Si5–H6": 1.5, "Si5–H7": 1.72, "Si5–H8": 1.76}, "bader_charge_e": -0.1, "bader_charges_e": {"Si1": 1.38, "H2": -0.64, "H3": -0.41, "H4": -0.4, "Si5": 1.43, "H6": -0.64, "H7": -0.43, "H8": -0.39}, "work_function_eV": {"the_layer_alone": 4.24, "with_it": 4.23}, "wavenumbers_cm-1": "165 181 216 281 296 374 420 428 441 479 599 617 664 688 880 918 968 1056 1570 1604 1632 1681 2074 2087", "to_the_nearest_spectators_Å": ["Si5–H(l) 2.73", "H8–C(l) 2.79", "Si1–H(l) 2.95"], "structure_Å": "Si1 0.00 0.00 1.56; H2 0.62 -0.35 2.89; H3 -0.92 -1.51 1.45; H4 1.40 0.94 1.05; Si5 -1.70 1.63 1.53; H6 -2.10 2.25 2.84; H7 -0.87 3.03 0.99; H8 -3.20 0.73 1.39; Ni(s) 1.25 0.31 -0.38; Ni(s) -0.54 -1.50 -0.06; Ni(s) -1.40 2.85 -0.48; Ni(s) -3.09 1.02 -0.13; H(l) -3.96 3.11 1.85; C(l) -5.11 -0.18 3.22; H(l) 0.88 -2.79 1.97"}, "doubts": ["Some of these results are doubtful; see the notes after them."], "notes_on_the_results": {"doubts": ["On PET-MAD 6 of 56 starts of Si2H6* broke up, so it may split where it reaches the slab, as most of those starts put it in a ready hole in the layer. Its state is only the lowest that stayed whole.", "On PET-MAD 20 of 40 starts of Si2H6* on the clean face broke up, so it may split as it lands. Its state is only the lowest that stayed whole."]}, "run_times": ["a search for a fragment's layers with the learned potential PET-MAD (152 atoms): 7,235 s on 16 vCPUs (AMD EPYC).", "anneals by molecular dynamics, and relaxations with a learned potential, and not DFT (96 atoms): 108 s on one shared H100.", "relaxations with a learned potential, and not DFT, 2 runs (96 to 104 atoms): 1 to 2 s each on one shared H100.", "rev-vdW-DF2 relaxation of a slab in our DFT code, 11 runs (96 to 104 atoms): 109 to 633 s each on 16 vCPUs (AMD EPYC, Intel Xeon).", "rev-vdW-DF2 single point on a slab in our DFT code, with a search for lower electronic states, 5 runs (96 to 104 atoms): 31 to 776 s each on 16 vCPUs (AMD EPYC, Intel Xeon).", "a search for a fragment's poses with the learned potential PET-MAD (80 atoms): 359 s on 16 vCPUs (AMD EPYC).", "a search for a fragment's poses among spectators with the learned potential PET-MAD (104 atoms): 1,478 s on 16 vCPUs (Intel Xeon).", "r²SCAN+rVV10 single point on a slab in our DFT code, with a search for lower electronic states, 3 runs (96 to 104 atoms): 195 to 311 s each on 16 vCPUs (AMD EPYC, Intel Xeon).", "optB88-vdW single point on a slab in our DFT code, with a search for lower electronic states, 3 runs (96 to 104 atoms): 49 to 148 s each on 16 vCPUs (AMD EPYC, Intel Xeon).", "RPBE single point on a slab in our DFT code, with a search for lower electronic states, 3 runs (96 to 104 atoms): 33 to 61 s each on 16 vCPUs (AMD EPYC, Intel Xeon).", "rev-vdW-DF2 force constants of an adsorbate by finite differences in our DFT code, 2 runs (104 atoms): 303 to 399 s each on 16 vCPUs (AMD EPYC).", "rev-vdW-DF2 relaxation with a molecule's height held in our DFT code, with the learned potential PET-MAD choosing the steps, 2 runs (104 atoms): 96 to 105 s each on 16 vCPUs (AMD EPYC)."]}